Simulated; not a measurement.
{"formula": "Pt2ZrSi", "space_group": "Cmcm", "property": "electric field gradients and quadrupole couplings", "method": {"name": "r²SCAN", "program": "dft", "known_error": "These runs use's own PAW data, which differ from the ground state's."}, "notes": ["The gradients are for atoms at rest. Vzz is the tensor's principal value of largest size. A coupling is the size of eQVzz/h, for the isotope's tabulated quadrupole moment Q (Stone, IAEA, INDC(NDS)-0833, 2021).", "Spin–orbit coupling is left out, which can move the gradients at and beside Pt. In our tests it moved some heavy elements' by next to nothing, and Bi's in Bi₂Se₃ by over half.", "We haven't compared a gradient at Pt with measurement, so the known error doesn't cover it."], "caution": "Some of these results are doubtful; see the notes after them.", "values": {"sites": {"Pt": {"Vzz_1e21_V_per_m2": 6.88, "asymmetry": 0.91, "Vzz_axis": "along a"}, "Zr": {"Vzz_1e21_V_per_m2": -1.74, "asymmetry": 0.99, "isotope": "91Zr", "quadrupole_coupling_size_MHz": 7.38, "highest_NQR_line_MHz": 1.96}, "Si": {"Vzz_1e21_V_per_m2": -0.44, "asymmetry": 0.26}}}, "structure": {"cell": {"a": 3.872, "b": 9.657, "c": 6.891}, "sites": [["Pt", "8f", 0, 0.1398, 0.0482], ["Zr", "4c", 0, 0.4409, 0.25], ["Si", "4c", 0, 0.7245, 0.25]], "relaxed_in": "r²SCAN", "starting_structure": "a calculated one from the Open Quantum Materials Database"}, "ground_state": {"method": "r²SCAN", "program": "dft", "energy_above_hull_meV_per_atom": 0, "magnetic_order": "none"}, "notes_on_the_results": {"notes": ["By Löwdin's projections in the DFT code, Pt's d orbitals hold 8.94 electrons, and dxy + dx²−y² − (dxz + dyz)/2 − dz² is −0.03, with z along the axis of Vzz. These counts move charge from anions to cations, so they compare only between sites with like neighbours, and to about 0.03 electron. A positive imbalance makes Vzz more positive, but uneven p orbitals, which aren't counted, often outweigh it.", "The gradient at Pt is what is left of large parts that cancel.", "At Zr and Si, a coarser mesh of k-points may change the gradient by up to a quarter, or by 0.04 × 10²¹ V/m² where it is small.", "Where the asymmetry is near 1, Vzz's sign and axis say little."]}, "run_times": {"this_property": ["r²SCAN single point with electric field gradients (8 atoms, 3,240 k-points): 38 s on 4 vCPUs (AMD EPYC).", "r²SCAN single point with electric field gradients on a coarser k-mesh as a check (8 atoms, 1,470 k-points): 86 s on 4 vCPUs (Intel Xeon).", "r²SCAN single point (8 atoms, 750 k-points): 28 s on 4 vCPUs (AMD EPYC).", "Together these used 10 vCPU-minutes."]}}